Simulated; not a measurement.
{"formula": "SnTe", "space_group": "Fm-3m", "property": "dilute substitutional solute", "of": {"solute": "Sb"}, "method": {"name": "r²SCAN+rVV10 supercell, relaxed in a fixed cell and corrected for its strain", "program": "dft", "known_error": "In pure non-magnetic metals, plain r²SCAN missed 22 measured heats of solution by 0.13 eV on average and up to 0.5, 32 changes of volume by 0.6 Å³ and up to 3.8, with transition metals' the worst, and 18 bindings with a vacancy by 0.07 eV and up to 0.2, and all three heats at saturation were 0.3 to 0.7 eV too high; no compound was checked."}, "notes": ["One atom of Sb took the place of one of Te or Sn in a supercell of 64 atoms that repeats every 12.7 Å, and the atoms were relaxed in the fixed cell. Each of two unlike sites was calculated.", "The values leave out spin–orbit coupling.", "The remaining notes are on the crystal's structure and ground state.", "The ground state's two gaps alone don't show whether spin–orbit coupling has inverted the bands."], "caution": "Some of these results are doubtful; see the notes after them.", "values": {"replaces": "Te", "heat_of_solution_from_its_element_eV": 0.1, "chemical_potential_of_the_replaced_atom_for_that_heat_from_its_element_eV": -0.57, "heat_of_solution_at_saturation_eV": 0.12, "change_of_volume_Å3_per_solute_atom": -12.7, "strongest_binding_with_a_neighbouring_vacancy_that_is_not_rare_at_that_chemical_potential_eV": null}, "structure": {"cell": {"a": 6.328}, "sites": [["Sn", "4a", 0, 0, 0], ["Te", "4b", 0.5, 0.5, 0.5]], "relaxed_in": "r²SCAN+rVV10", "starting_structure": "a measured one from the Crystallography Open Database"}, "ground_state": {"method": "r²SCAN+rVV10", "program": "dft", "energy_above_hull_meV_per_atom": 0, "magnetic_order": "none"}, "notes_on_the_results": {"notes": ["With a lone vacancy of Sn, a check fails. It seems to shift the Fermi level of so small a supercell, which can make its energy far too high. So any figure below for the binding energy is only as calculated, and doesn't count as a value.", "Its heat of solution on Te is 0.10 eV, counted from rhombohedral Sb (space group R-3m). That is for the growth of the host that favours the solute most, with a chemical potential, counted from the element at 0 K, of −0.57 eV for Te, in equilibrium with elemental Sn. The heat would be 0.48 eV on Sn, in the growth that favours each. So those differences needn't be site preferences. The Sb prefers the site of Te to that of Sn by 0.88 eV where the host is grown poorest in Te, and the site of Sn to that of Te by 0.11 eV where it is poorest in Sn. At saturation the heat on Te is 0.12 eV, with chemical potentials, counted from the elements at 0 K, of 0.00 eV for Sb and −0.55 eV for Te, in equilibrium with solid SnSb from the Materials Project. The higher the heat at saturation, the less dissolves.", "With the Sb on Te, relaxing moves the nearest atoms: 6 Sn by 0.09 Å inwards. The Sb stays on the site, and as nearest neighbours has 6 Sn at 3.07 Å. By the cell's stress and the host's bulk modulus, each atom of Sb would shrink the crystal by 12.7 Å³, or 40% of a mean atom's volume. This state has no moments, and no run started with one on the solute.", "On Sn the Sb would change the volume by −4.0 Å³, has a moment of 0.25 μB, and has 6 Te at 3.11 to 3.21 Å.", "Its binding energy with a vacancy of Sn at 3.16 Å is −0.43 eV, so they repel. There the Sb, which is on Te, moves 0.27 Å away from the empty site. With other neighbours it is 0.06 eV for Te at 4.47 Å. Each is counted from the solute and the vacancy in cells of their own, with every cell corrected for its strain. A lone vacancy takes 0.62 eV on Sn and 1.51 eV on Te, in the growth for which the heat of solution is given. A kind that takes over 0.3 eV more than the cheapest is rare, and its binding doesn't count. Each cell is also set against the host as that relaxes once the cell's defects are undone. Against the undistorted host, the binding of −0.43 eV would be −0.39 eV.", "No site between the atoms was calculated. Each cell was relaxed again after the Sb, or a lone vacancy's neighbour, had been pushed 0.3 Å off its place, so that no symmetry could hold it. That lowered the cell's energy by 0.05 eV for the lone Sb on Sn, 0.04 eV for the pair with a vacancy of Te at 4.47 Å and 0.32 eV for the lone vacancy of Te, and the results above are for those forms. A lower form may still have been missed. Zero-point motion and the entropy of vibrations are left out.", "Only the neutral solute was calculated. The host's bands only touch or overlap slightly, so the real crystal may have a gap, and a charged solute may then cost less.", "The remaining notes are on the crystal's structure and ground state.", "The ground state's bands, in r²SCAN+rVV10, touch or overlap only slightly, and that functional can close a real gap."]}, "run_times": {"this_property": ["Choice of a supercell: 4 s on 16 vCPUs (AMD EPYC).", "r²SCAN+rVV10 single point (2 atoms, 864 k-points): 3 s on 4 vCPUs (Intel Xeon 6975P-C).", "r²SCAN+rVV10 single point, 2 runs (2 atoms, 864 k-points): 5 to 7 s each on 4 vCPUs (AMD EPYC).", "r²SCAN+rVV10 single point, 23 runs: from 23 s (64 atoms, 3×3×3 k-mesh) to 3.0 min (64 atoms, 3×3×3 k-mesh, spin-polarised) on 16 vCPUs (AMD EPYC), summing to 29 min.", "r²SCAN+rVV10 relaxation in a fixed cell, 22 runs (2×2×2 k-mesh): from 14 s (64 atoms, 3 steps) to 3.2 min (63 atoms, 11 steps) on 16 vCPUs (AMD EPYC), summing to 27 min.", "Together these used 15 vCPU-hours.", "Its runs, timed or not, include those on the perfect crystal, but not any shared ones behind its elements' energies and its competing phases."]}}